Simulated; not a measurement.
{"subject": "A step of wet etching: the Si–Ge bond of Si(SiH₃)₂(OH)–GeH₃, attacked in water by peracetic acid, as an oxidant, with 3 further water molecules", "context": "The cluster is a free molecule that stands for one site of SiGe, with no lattice to hold it. The etchant is met in mixtures of HF, H₂O₂ and acetic acid. Clusters and etchants are crossed systematically, so this needn't be a workable etch, and one step's rate isn't a film's etch rate.", "cluster_smiles": "O[Si:1]([SiH3])([SiH3])[GeH3:2]", "etchant_smiles": "[OH:3][O:4]C(C)=O", "numbered_atoms": "1 is the centre, 2 leaves it, and 3 or an atom like it attacks, and parts from 4. Protons on N, O, S and halogens are free to move, so the names are of the starting forms.", "total_charge": 0, "method": {"search": "A learned potential (OrbMol-v2), with a correction for the solvent that we fitted to DFT, searched at random for the complexes, intermediates and saddles, with protons passing directly or by way of the other molecules. It kept only paths on which the named etchant breaks the named bond, though a water may bind the centre too, and which leave the cluster's other bonds whole. So an attack by another of the molecules, on another bond or on a capping group may be faster. Most of that search ran on a quicker network that we taught to copy the potential, which then refined the lowest. All structures are closed shells, so no path by way of radicals, or of the solid's own electrons and holes, was searched.", "structures_and_vibrations": "B3LYP-D4 in PySCF, in a C-PCM continuum of water with SMD's radii (but at least 2 Å for metals), then converged the lowest candidates, followed each saddle downhill to both its ends by relaxations in short steps, and gave the vibrations, by differences of its forces. Its basis is def2-SVP on H to F, and def2-TZVP on heavier atoms without the main groups' f functions, with diffuse functions on N, chalcogens and halogens. Every structure, vibration and energy here is from DFT or beyond. ", "energies": "Final energies are single points by PySCF, in the def2-TZVPD basis with density fitting, in SMD's continuum of water at 25 °C, with SMD18's radii for Br and I and at least 2 Å for each metal. Elements past Kr have def2's scalar-relativistic core potentials, and there is no other relativity, no spin–orbit coupling and no counterpoise correction. The second continuum is C-PCM, with 1.2 times the van der Waals radii (1.32 Å for H, and at least 2.4 Å for metals) and no surface tensions. The values in a vacuum are on the same structures. There most ions with two or more negative charges don't bind their last electrons, which only the basis holds in. CCSD(T) is a composite estimate of its basis limit in a vacuum, with ωB97M-V's solvation energy added: Hartree–Fock in quadruple zeta, MP2's correlation extrapolated from triple and quadruple zeta (both by PySCF), and Psi4's DLPNO-CCSD(T) less its local MP2 in triple zeta, with its normal cut-offs, but for a tight one on pairs and looser ones on triples. The bases are jun-cc-pV(n+d)Z for H, B to F and Al to Cl, cc-pwCVnZ for the d block, and aug-cc-pwCVnZ less its highest diffuse shell for the heavier p block, with core potentials from Cu on. The d block's outer cores and the heavier p block's d shells are correlated, and other cores are frozen. On 14 small reactions of ours, the local approximation was 0.014 eV (0.6% of their mean size) from canonical CCSD(T) on average, and at most 0.04 eV (3%), and bound every complex a little too weakly.", "charges_and_bond_orders": "Charges, Wiberg's bond orders (both in intrinsic atomic orbitals) and frontier levels are ωB97M-V's in SMD. Atoms are numbered by their lines in that point's own structure, and angles are in degrees.", "free_energies": "A free energy adds to each method's energy the zero-point and thermal terms of a rigid rotor and harmonic oscillator, with Grimme's free-rotor entropy for soft modes, at 1 mol/L. Each state is the lowest arrangement that was found for it, with no symmetry number or entropy of conformers, so values are for one bond. Changes of conformer and of hydrogen bonds, the moves of protons away from an intermediate's centre or within the reactants' and products' complexes, and a metal's uptake of water are all taken to be fast.", "barriers_and_rates": "The barrier is the largest rise in free energy along the path, from the separate reactants, their complex, or any intermediate that is reached before that rise's top. B3LYP-D4, with estimated thermal terms, judges which minima off the path are so reached. But where such a minimum seemed deep enough to raise the barrier, and its way in lay within about 30 kJ/mol of that top, ωB97M-V at 25 °C settles it for all methods. Every method's barrier is along the path that is lowest by ωB97M-V, which needn't be its own lowest. Rates are Eyring's, with no tunnelling or recrossing. The continuum is that of pure water at 25 °C at every temperature, which is a rough stand-in for a hot or concentrated bath, and its own entropy is counted in the energy. Bringing molecules together costs a gas's entropy here, so a barrier from the separate reactants probably grows too fast with temperature, by roughly 15 kJ/mol in 100 K, and these rates give no reliable activation energy."}, "known_errors": "These calculations missed their check against measurements, in every method. On 31 measured rates of molecules in water, ωB97M-V's barriers are 13 kJ/mol (17%) off on average, which is over a hundredfold in rate. It orders 49 of 53 clearly different pairs of molecules' rates rightly, but its differences are about as far off as the measured ones are large. Against 19 etch rates of Si, Ge and their compounds, each taken as one site's barrier, it's 27 kJ/mol (30%) off, and orders only 16 of 21 clear pairs rightly, so it doesn't predict selectivities. Its 22 activation energies are 30 kJ/mol (51%) too low on average. No molecule tested an oxidation, fluoride's attack on Si, or any bond of Si or Ge but Si–O, and nothing tested HfO₂, ZrO₂, a low-k film or any III–V compound but AlN. For bonds of Ge, ωB97M-V rightly makes SiGe slower than Si in TMAH, but with a barrier 40 kJ/mol (46%) too high. That of Ge in H₂O₂ is 57 (83%) too high, which wrongly makes it slower than Si there, though it really etches far faster. In our oxidations by peroxides, ωB97M-V is on average 14 kJ/mol (about 12% of the barrier) above CCSD(T) at 100 highest saddles whose O–O is over 1.7 Å, by up to 49, but on average level with it at 292 shorter ones. So a barrier with a long O–O is probably too high, and its choice between two mechanisms with unlike O–O lengths is unreliable. The products' complex is the lowest oxidised form that was found, which may lie further steps beyond the last saddle. In our own tests, three new searches in place of the one, with an earlier and less thorough way of following them up, moved 102 barriers by 4 kJ/mol (6%) on average, 13 of them by over 10, and by at most 26. Converging and vibrating the structures again in a triple-zeta basis on every atom moved 21 smaller cases' barriers by 1.2 kJ/mol (1.4%) on average, and by at most 4. The forces leave out the grid's response. Adding it, on a finer grid, moved 34 structures' free energies by 0.3 kJ/mol on average (0.4% of a typical barrier), and by at most 3.", "separate_reactants": {"about": "The zero of every level is the cluster alone at 1 mol/L, and the etchant together with its waters at 1 mol/L, each in the continuum.", "cluster": {"centre": "Si2", "centre's_charge": 0.56, "centre's_neighbours": [{"atoms": "Si2–Ge5", "group": "GeH₃, which leaves", "length_ang": 2.4, "bond_order": 0.94, "charge": 0.2}, {"atoms": "Si2–O1", "group": "OH", "length_ang": 1.681, "bond_order": 0.74, "charge": -0.9, "hydrogen_bonds_accepted": 0, "angle_from_the_leaving_atom": 111}, {"atoms": "Si2–Si3", "group": "SiH₃", "length_ang": 2.354, "bond_order": 0.95, "charge": 0.36, "angle_from_the_leaving_atom": 109}, {"atoms": "Si2–Si4", "group": "SiH₃", "length_ang": 2.345, "bond_order": 0.97, "charge": 0.39, "angle_from_the_leaving_atom": 110}], "highest_filled_eV": -9.168, "lowest_empty_eV": 0.744}, "etchant_with_its_waters": {"molecules": "C₂H₄O₃ + 3 H₂O", "highest_filled_eV": -11.032}}, "mechanism": "oxidation in several steps", "lowest_path_found": [{"point": "the reactants' complex", "molecules": "GeSi₃H₁₀O + C₂H₄O₃ + 3 H₂O", "free_energy_at_25_C_kJ_per_mol": {"ωB97M-V": 17.9, "PBE0-D3(BJ)": 15.4, "r²SCAN-D4": 16.2, "LC-ωPBE-D3(BJ)": 16.3, "ωB97M-V in C-PCM": 24.1}, "energy_without_thermal_terms_by_ωB97M-V_kJ_per_mol": -42.5, "centre": "Si2", "centre's_charge": 0.54, "centre's_neighbours": [{"atoms": "Si2–Ge5", "group": "GeH₃, which leaves", "length_ang": 2.403, "bond_order": 0.94, "charge": 0.2}, {"atoms": "Si2–O1", "group": "OH", "length_ang": 1.671, "bond_order": 0.74, "charge": -0.88, "hydrogen_bonds_accepted": 1, "angle_from_the_leaving_atom": 110}, {"atoms": "Si2–Si3", "group": "SiH₃", "length_ang": 2.353, "bond_order": 0.96, "charge": 0.36, "angle_from_the_leaving_atom": 108}, {"atoms": "Si2–Si4", "group": "SiH₃", "length_ang": 2.35, "bond_order": 0.97, "charge": 0.38, "angle_from_the_leaving_atom": 109}]}, {"point": "saddle 1", "what": "Between the two ends of its descents, Si2–O6 forms, H32 moves from O6 to O13 and H33 moves from O13 to O12.", "unstable_mode_per_cm": "77i", "that_mode_mostly_changes": ["Si2–O6"], "free_energy_at_25_C_kJ_per_mol": {"ωB97M-V": 81.9, "PBE0-D3(BJ)": 76.9, "r²SCAN-D4": 67.0, "LC-ωPBE-D3(BJ)": 85.0, "ωB97M-V in C-PCM": 91.0}, "energy_without_thermal_terms_by_ωB97M-V_kJ_per_mol": 19.0, "centre": "Si2", "centre's_charge": 0.65, "centre's_neighbours": [{"atoms": "Si2–Ge5", "group": "GeH₃, which leaves", "length_ang": 2.467, "bond_order": 0.83, "charge": 0.07}, {"atoms": "Si2–O1", "group": "OH", "length_ang": 1.693, "bond_order": 0.7, "charge": -0.87, "hydrogen_bonds_accepted": 1, "angle_from_the_leaving_atom": 92}, {"atoms": "Si2–Si3", "group": "SiH₃", "length_ang": 2.354, "bond_order": 0.93, "charge": 0.33, "angle_from_the_leaving_atom": 95}, {"atoms": "Si2–Si4", "group": "SiH₃", "length_ang": 2.351, "bond_order": 0.94, "charge": 0.36, "angle_from_the_leaving_atom": 99}, {"atoms": "Si2–O6", "group": "O(O)", "length_ang": 2.188, "bond_order": 0.24, "charge": -0.54, "hydrogen_bonds_accepted": 1, "angle_from_the_leaving_atom": 174}], "other_changing_bonds": [{"atoms": "O6–H32", "length_ang": 1.612, "bond_order": 0.16}, {"atoms": "O12–H33", "length_ang": 1.076, "bond_order": 0.57}, {"atoms": "O13–H33", "length_ang": 1.404, "bond_order": 0.27}]}, {"point": "intermediate 1", "what": "an adduct", "molecules": "GeSi₃C₂H₁₃O₄⁻ + H₃O⁺ + 2 H₂O", "free_energy_at_25_C_kJ_per_mol": {"ωB97M-V": 74.3, "PBE0-D3(BJ)": 69.9, "r²SCAN-D4": 58.5, "LC-ωPBE-D3(BJ)": 80.5, "ωB97M-V in C-PCM": 84.2}, "energy_without_thermal_terms_by_ωB97M-V_kJ_per_mol": 12.5, "centre": "Si2", "centre's_charge": 0.72, "centre's_neighbours": [{"atoms": "Si2–Ge5", "group": "GeH₃, which leaves", "length_ang": 2.521, "bond_order": 0.75, "charge": 0.02}, {"atoms": "Si2–O1", "group": "OH", "length_ang": 1.704, "bond_order": 0.68, "charge": -0.87, "hydrogen_bonds_accepted": 1, "angle_from_the_leaving_atom": 88}, {"atoms": "Si2–Si3", "group": "SiH₃", "length_ang": 2.36, "bond_order": 0.91, "charge": 0.32, "angle_from_the_leaving_atom": 92}, {"atoms": "Si2–Si4", "group": "SiH₃", "length_ang": 2.353, "bond_order": 0.93, "charge": 0.34, "angle_from_the_leaving_atom": 94}, {"atoms": "Si2–O6", "group": "O(O)", "length_ang": 1.968, "bond_order": 0.36, "charge": -0.52, "hydrogen_bonds_accepted": 1, "angle_from_the_leaving_atom": 173}]}, {"point": "saddle 2", "what": "Between the two ends of its descents, Ge5–O6 forms, Si2–Ge5 breaks and O6–O7 breaks.", "unstable_mode_per_cm": "285i", "that_mode_mostly_changes": ["O6–O7", "Ge5–O6"], "free_energy_at_25_C_kJ_per_mol": {"ωB97M-V": 88.1, "PBE0-D3(BJ)": 79.8, "r²SCAN-D4": 53.0, "LC-ωPBE-D3(BJ)": 105.4, "ωB97M-V in C-PCM": 95.1}, "energy_without_thermal_terms_by_ωB97M-V_kJ_per_mol": 24.9, "centre": "Si2", "centre's_charge": 0.78, "centre's_neighbours": [{"atoms": "Si2–Ge5", "group": "GeH₃, which leaves", "length_ang": 2.486, "bond_order": 0.77, "charge": 0.15}, {"atoms": "Si2–O1", "group": "OH", "length_ang": 1.734, "bond_order": 0.62, "charge": -0.84, "hydrogen_bonds_accepted": 1, "angle_from_the_leaving_atom": 132}, {"atoms": "Si2–Si3", "group": "SiH₃", "length_ang": 2.354, "bond_order": 0.93, "charge": 0.31, "angle_from_the_leaving_atom": 112}, {"atoms": "Si2–Si4", "group": "SiH₃", "length_ang": 2.438, "bond_order": 0.82, "charge": 0.21, "angle_from_the_leaving_atom": 90}, {"atoms": "Si2–O6", "group": "O(O)", "length_ang": 1.803, "bond_order": 0.47, "charge": -0.53, "hydrogen_bonds_accepted": 1, "angle_from_the_leaving_atom": 74}], "other_changing_bonds": [{"atoms": "Ge5–O6", "length_ang": 2.647, "bond_order": 0.12}, {"atoms": "O6–O7", "length_ang": 1.558, "bond_order": 0.82}]}, {"point": "the products' complex", "molecules": "GeSi₃H₁₀O₂ + C₂H₄O₂ + 3 H₂O", "free_energy_at_25_C_kJ_per_mol": {"ωB97M-V": -432.9, "PBE0-D3(BJ)": -416.7, "r²SCAN-D4": -420.7, "LC-ωPBE-D3(BJ)": -429.9, "ωB97M-V in C-PCM": -428.5}, "energy_without_thermal_terms_by_ωB97M-V_kJ_per_mol": -493.3, "centre": "Si2", "centre's_charge": 1.06, "centre's_neighbours": [{"atoms": "Si2–Ge5", "group": "GeH₃(O), which leaves", "length_ang": 3.227, "bond_order": 0, "charge": 0.83}, {"atoms": "Si2–O1", "group": "OH", "length_ang": 1.658, "bond_order": 0.77, "charge": -0.88, "hydrogen_bonds_accepted": 1}, {"atoms": "Si2–Si3", "group": "SiH₃", "length_ang": 2.358, "bond_order": 0.92, "charge": 0.31}, {"atoms": "Si2–Si4", "group": "SiH₃", "length_ang": 2.355, "bond_order": 0.93, "charge": 0.33}, {"atoms": "Si2–O6", "group": "O(Ge)", "length_ang": 1.652, "bond_order": 0.73, "charge": -0.96, "hydrogen_bonds_accepted": 1}], "imaginary_modes_counted_as_real_per_cm": ["16i"]}], "barrier": {"at_25_C_kJ_per_mol": {"ωB97M-V": 88.1, "PBE0-D3(BJ)": 79.8, "r²SCAN-D4": 67.0, "LC-ωPBE-D3(BJ)": 105.4, "ωB97M-V in C-PCM": 95.1}, "range_over_the_methods_kJ_per_mol": 38.4, "that_range_as_percent_of_ωB97M-V's_barrier": 44, "by_ωB97M-V_it_runs": "from the separate reactants to saddle 2", "its_parts_by_ωB97M-V_kJ_per_mol": {"energy_in_a_vacuum": 21.6, "the_continuum": 3.3, "zero_point_energy": 3.8, "thermal_enthalpy": -2.5, "minus_T_times_entropy": 61.8}, "the_same_rise_by_the_structures'_B3LYP-D4_kJ_per_mol": 81.7}, "rates": [{"celsius": 25, "barrier_by_ωB97M-V_kJ_per_mol": 88.1, "log10_of_the_rate_per_second_with_1_mol_per_L_of_etchant": {"ωB97M-V": -2.6, "PBE0-D3(BJ)": -1.2, "r²SCAN-D4": 1.1, "LC-ωPBE-D3(BJ)": -5.7, "ωB97M-V in C-PCM": -3.9}, "log10_of_the_dilute_rate_constant_from_the_separate_reactants_by_ωB97M-V_L_per_mol_s": -2.6}, {"celsius": 80, "barrier_by_ωB97M-V_kJ_per_mol": 99.4, "log10_of_the_rate_per_second_with_1_mol_per_L_of_etchant": {"ωB97M-V": -1.8, "PBE0-D3(BJ)": -0.6, "r²SCAN-D4": 1.2, "LC-ωPBE-D3(BJ)": -4.4, "ωB97M-V in C-PCM": -2.9}}], "net_reaction": {"about": "That bond's reaction with the neutral reagent, between separate molecules in the continuum with no explicit water, each at 1 mol/L but for water, which is pure. The path's own products may differ from these, as by taking up water. Against eight measured equilibria, ωB97M-V's net reactions are 28 kJ/mol (109%) too favourable for the four in which HF replaces a borate's OH, and 6 (47%) off on average for the rest.", "smiles": "CC(=O)OO + O[Si]([SiH3])([SiH3])[GeH3] >> CC(=O)O + O[Si]([SiH3])([SiH3])[O][GeH3]", "free_energy_at_25_C_kJ_per_mol": {"ωB97M-V": -447.8, "PBE0-D3(BJ)": -423.0, "r²SCAN-D4": -427.2, "LC-ωPBE-D3(BJ)": -442.1, "CCSD(T)": -450.7, "ωB97M-V in C-PCM": -442.9}, "energy_without_thermal_terms_by_ωB97M-V_kJ_per_mol": -452.1}, "other_saddles_or_held_points": {"about": "These are the structures' own B3LYP-D4 energies, with no thermal terms, above the reactants' complex. None is on the paths above.", "list": [{"between": ["the products' complex", "a side reaction's product"], "is_a_saddle": true, "energy_kJ_per_mol": 58.8, "changing_bonds_ang": ["O–Si 1.98", "O–H 1.03", "Si–Ge 2.52", "Ge–O 2.68", "O–O 1.57", "O–H 1.51"]}, {"between": ["the reactants' complex", "the products' complex"], "is_a_saddle": true, "energy_kJ_per_mol": 71.1, "changing_bonds_ang": ["Si–Ge 2.47", "Si–O 1.88", "Ge–O 2.71", "O–O 1.58", "O–H 1.04", "O–H 1.50"]}, {"between": ["intermediate 1", "an adduct"], "is_a_saddle": true, "energy_kJ_per_mol": 71.7, "changing_bonds_ang": ["O–H 1.25", "O–H 1.17"]}]}, "starts_in_the_search": 7598, "series": ["Si(OH)–GeH₃, with SiH₃ or GeH₃ on the centre, in which what changes is the number of GeH₃ groups on the centre", "Si(SiH₃)₂(OH)–GeH₃ with each etchant"], "structures_ang": {"the separate cluster": ["O -1.982 -0.165 -0.846", "Si -0.429 -0.033 -0.214", "Si 0.600 -2.144 -0.056", "Si 0.759 1.325 -1.713", "Ge -0.472 0.991 1.957", "H -2.630 -0.680 -0.341", "H -0.190 -3.050 0.821", "H 0.728 -2.783 -1.394", "H 1.961 -1.992 0.527", "H 0.803 0.715 -3.069", "H 0.138 2.673 -1.819", "H 2.151 1.479 -1.215", "H 0.954 1.070 2.539", "H -1.346 0.171 2.931", "H -1.046 2.422 1.889"], "the reactants' complex": ["O -0.113 0.648 -0.445", "Si 0.673 1.279 0.888", "Si 2.794 0.301 1.173", "Si -0.677 0.894 2.772", "Ge 0.958 3.650 0.620", "O -3.452 -1.260 0.251", "O -2.164 -1.665 0.723", "C -1.357 -2.142 -0.249", "C -0.060 -2.623 0.323", "O -1.681 -2.180 -1.420", "O 1.323 0.094 -2.597", "O -2.766 1.047 -0.761", "O 0.403 -2.388 -3.256", "H -1.780 0.962 -0.692", "H 2.705 -1.146 1.501", "H 3.500 0.993 2.285", "H 3.607 0.449 -0.065", "H -0.650 -0.527 3.207", "H -2.085 1.285 2.500", "H -0.165 1.733 3.889", "H 1.803 3.969 -0.633", "H -0.407 4.356 0.458", "H 1.670 4.266 1.844", "H 0.428 0.451 -1.266", "H 0.073 -2.306 1.364", "H 0.760 -2.243 -0.300", "H -0.056 -3.723 0.270", "H 2.262 0.020 -2.366", "H 1.051 -0.815 -2.884", "H -3.261 -0.333 -0.120", "H -2.995 1.807 -0.203", "H 0.039 -2.441 -4.153", "H -0.378 -2.410 -2.659"], "saddle 1": ["O -0.229 -1.320 0.384", "Si 0.876 -0.133 0.870", "Si 2.349 0.865 -0.670", "Si 0.495 1.007 2.891", "Ge 2.490 -1.820 1.667", "O -0.520 1.290 -0.034", "O -1.725 1.696 0.660", "C -2.752 0.850 0.567", "C -3.977 1.389 1.243", "O -2.689 -0.231 -0.003", "O 0.575 -2.701 -1.764", "O 0.338 -0.909 -3.510", "O -1.020 0.948 -2.586", "H -1.103 -0.956 0.108", "H 3.460 1.445 0.138", "H 1.831 1.940 -1.557", "H 2.948 -0.184 -1.543", "H 1.598 0.740 3.857", "H 0.387 2.483 2.735", "H -0.764 0.523 3.524", "H 3.852 -1.239 2.146", "H 1.974 -2.651 2.879", "H 2.873 -2.888 0.598", "H -0.786 1.782 -3.024", "H -4.342 0.638 1.959", "H -4.755 1.534 0.477", "H -3.782 2.339 1.755", "H 0.283 -2.261 -0.919", "H 1.502 -2.950 -1.615", "H 1.218 -0.573 -3.756", "H 0.473 -1.659 -2.784", "H -0.851 1.097 -1.599", "H -0.227 -0.093 -3.094"], "intermediate 1": ["O -0.285 -1.233 0.527", "Si 0.821 0.041 0.766", "Si 2.263 0.808 -0.938", "Si 0.842 1.204 2.811", "Ge 2.513 -1.669 1.520", "O -0.475 1.288 -0.031", "O -1.614 1.709 0.776", "C -2.705 0.940 0.674", "C -3.860 1.531 1.425", "O -2.738 -0.104 0.041", "O 0.348 -2.841 -1.508", "O 0.016 -1.258 -3.406", "O -1.138 0.823 -2.603", "H -1.172 -0.929 0.232", "H 3.485 1.314 -0.250", "H 1.791 1.887 -1.849", "H 2.688 -0.336 -1.793", "H 2.223 1.186 3.368", "H 0.406 2.627 2.753", "H -0.031 0.514 3.805", "H 3.963 -1.153 1.782", "H 2.142 -2.387 2.857", "H 2.725 -2.856 0.524", "H -0.818 1.593 -3.098", "H -4.594 1.890 0.685", "H -3.551 2.366 2.065", "H -4.334 0.740 2.023", "H 0.127 -2.311 -0.691", "H 1.281 -3.087 -1.402", "H -0.448 -0.377 -3.053", "H 0.883 -1.008 -3.771", "H -0.940 1.017 -1.646", "H 0.186 -1.930 -2.597"], "saddle 2": ["O -0.114 1.324 1.268", "Si -0.606 1.286 -0.395", "Si -2.870 0.752 -0.748", "Si -0.812 3.709 -0.563", "Ge 0.697 1.266 -2.512", "O 0.073 -0.379 -0.535", "O -0.298 -1.341 0.634", "C -0.310 -2.618 0.283", "C -0.175 -2.992 -1.157", "O -0.432 -3.427 1.205", "O 2.731 -0.802 0.145", "O 1.727 -0.065 2.394", "O 0.763 -2.210 3.451", "H -0.295 2.148 1.744", "H -3.291 1.229 -2.097", "H -3.172 -0.707 -0.683", "H -3.763 1.429 0.238", "H -1.346 4.370 0.673", "H 0.478 4.409 -0.855", "H -1.741 4.096 -1.667", "H 2.187 1.593 -2.232", "H 0.159 2.437 -3.379", "H 0.681 0.011 -3.420", "H 1.874 -0.633 -0.310", "H 0.818 -2.690 -1.521", "H -0.299 -4.076 -1.264", "H -0.920 -2.453 -1.759", "H 3.359 -0.175 -0.247", "H 0.125 -2.023 4.159", "H 0.956 0.488 2.001", "H 1.323 -0.904 2.829", "H 0.249 -2.678 2.752", "H 2.245 -0.375 1.567"], "the products' complex": ["O 0.724 -1.171 0.121", "Si 0.050 -0.761 -1.338", "Si -2.268 -1.191 -1.301", "Si 1.230 -2.000 -2.957", "Ge 0.257 2.005 -2.988", "O 0.276 0.861 -1.558", "O -0.783 -0.820 2.291", "C -1.702 -0.036 2.545", "C -2.933 -0.450 3.297", "O -1.700 1.220 2.165", "O 3.351 -0.679 0.710", "O 2.674 1.551 2.142", "O 0.315 2.141 0.897", "H 0.211 -0.961 0.946", "H -2.868 -0.853 -2.620", "H -2.939 -0.367 -0.260", "H -2.544 -2.625 -1.018", "H 2.680 -1.671 -2.923", "H 0.711 -1.705 -4.319", "H 1.066 -3.456 -2.702", "H 0.751 3.329 -2.398", "H 1.213 1.403 -4.027", "H -1.195 2.063 -3.483", "H 0.362 1.730 0.005", "H -2.789 -1.432 3.763", "H -3.768 -0.508 2.579", "H -3.197 0.305 4.051", "H 3.697 -1.415 1.239", "H 2.425 -0.937 0.484", "H 3.010 0.754 1.659", "H 3.352 2.231 2.014", "H 1.182 1.939 1.333", "H -0.850 1.505 1.652"]}, "run_times": ["search by a learned potential (OrbMol-v2) plus a model of solvation (33 atoms): 871 s on 32 vCPUs (Intel Xeon).", "convergence of saddles, with the descents to their ends, by B3LYP-D4 in C-PCM water, in PySCF, 5 runs (33 atoms): 1,215 to 3,620 s each on 16 vCPUs (AMD EPYC, Intel Xeon).", "relaxation of the lowest candidates by B3LYP-D4 in C-PCM water, in PySCF, 3 runs (33 atoms): 654 to 955 s each on 16 vCPUs (AMD EPYC).", "vibrations by B3LYP-D4 in C-PCM water, in PySCF, 5 runs (33 atoms): 983 to 1,284 s each on 32 vCPUs (AMD EPYC, Intel Xeon).", "def2-TZVPD single points in PySCF, in four functionals in SMD water, and in ωB97M-V also in C-PCM and a vacuum, 6 runs (33 atoms): 881 to 1,266 s each on 8 vCPUs (AMD EPYC, Intel Xeon).", "search by a learned potential (OrbMol-v2) plus a model of solvation, 3 runs (15 to 18 atoms): 24 to 634 s each on 16 vCPUs (AMD EPYC).", "relaxation of the lowest candidates by B3LYP-D4 in C-PCM water, in PySCF, 4 runs (8 to 18 atoms): 30 to 246 s each on 4 vCPUs (AMD EPYC).", "vibrations by B3LYP-D4 in C-PCM water, in PySCF, 3 runs (15 to 18 atoms): 145 to 234 s each on 16 vCPUs (AMD EPYC, Intel Xeon).", "search by a learned potential (OrbMol-v2) plus a model of solvation, 2 runs (8 to 9 atoms): 22 to 279 s each on 4 vCPUs (AMD EPYC).", "vibrations by B3LYP-D4 in C-PCM water, in PySCF, 2 runs (8 to 9 atoms): 50 to 58 s each on 4 vCPUs (AMD EPYC).", "relaxation of the lowest candidates by B3LYP-D4 in C-PCM water, in PySCF (16 atoms): 173 s on 8 vCPUs (AMD EPYC).", "def2-TZVPD single points in PySCF, in four functionals in SMD water, and in ωB97M-V also in C-PCM and a vacuum, 5 runs (8 to 18 atoms): 44 to 328 s each on 4 vCPUs (AMD EPYC, Intel Xeon)."]}